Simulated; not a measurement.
{"subject": "Segregation of F as an interstitial to the coincidence interface of tetragonal MoSi2(110) with Ti(0001)", "series": ["Guests as interstitials at the coincidence interface of tetragonal MoSi2(110) with Ti(0001), in which the guest changes", "F as an interstitial at the interfaces of MoSi2 (C11b), in which the other material or the faces that meet changes"], "method": "Plane-wave PAW r²SCAN, at a cutoff of 570 eV, with no spin–orbit coupling, zero-point energy or entropy. The periodic cell has 108 sites and one guest for every 0.71 nm² of the interface, 9.0 Å from its images. Its size is fixed, and its second interface, whose atoms are held, is 13.5 Å away across the MoSi2. The learned potential PET-MAD proposed forms at the interface from 66 starts. r²SCAN relaxed 6 of those forms, mostly the likeliest to be lowest. The perfect crystal, in a cell of 81 sites, was searched likewise. Throughout, the perfect crystal included, the guest is an added atom. It may prefer another sort of site, which isn't compared here. A guest beside a vacancy wasn't tried, and a large one may lie lower there. Nor was it tried on the sites of the Ti or inside that, where it may lie lower. Relaxations ran to 0.015 eV/Å, looser than the program's default, on 6 k-points with a Gaussian smearing of 0.25 eV. Each energy is a single point on 35 k-points, at a smearing of 0.15 eV, with a search for lower electronic states, extrapolated to no smearing. In those the program solves a few k-points and interpolates to the rest, which isn't its default, and the search's trials take a coarser mesh. The other cells' meshes are about as dense. The other methods are such single points on r²SCAN's lowest structures, scaled to their own volume of MoSi2: PBEsol (510 eV, lengths × 0.9978) and RPBE (510 eV, lengths × 1.0101). Neighbours are an element's atoms up to 1.25 times as far as its nearest. A Bader charge is left out where the program warned that the basins are ill-defined. A segregation energy is a form's energy less that of the guest's lowest form in the perfect crystal, so a negative one means that the interface binds it. The perfect crystal's lowest form was also relaxed in r²SCAN in a cell of 432 sites. That changes its lowest energy by -0.17 eV in r²SCAN, -0.16 eV in PBEsol and -0.16 eV in RPBE, and the segregation energies count from there. Whether the guest would dissolve or precipitate isn't tested.", "known_errors": "In our tests on 6 cases at interfaces, twice the area moved the lowest segregation energy by 0.04 eV on average (8% of the mean size, and at most 0.11 eV), and the change in the work of separation by 0.07 eV on average (8% of the mean size, and at most 0.18 eV). Harder searches on other potentials found a form over 0.05 eV lower, in the bulk or at the interface, in none of 20 random cases, and on the faces in 4 of 20. None of those tests had a compound wire or SiO2. An added guest in a conducting compound has many forms. In MoSi2 and WSi2 a defect's energy can converge slowly with the cell's size. So a weak binding's sign may differ at a lower coverage. ", "lab_check": "Too few measurements could be compared to pass or fail our segregation energies at interfaces. Against the only one, a loosely measured enthalpy at Al's interface with Al₂O₃, r²SCAN bound the guest too weakly, by 57% of the measured size.", "clean_interface": {"method": "r²SCAN", "surface_cells_of_wire_and_partner": [4, 9], "angle_between_their_shortest_lattice_vectors_deg": 0.1, "wire_strain_percent": 0, "partner_principal_strains_percent": [2.8, 2.5], "wire_thickness_A": 13.5, "partner_thickness_A": 9.2, "wire_atoms_in_a_full_layer": 12, "wire_atoms_added_at_the_interface": 0, "wires_outer_layers": [{"atoms": 12, "spacing_from_the_partners_first_layer_A": 2.31}], "pairs_across_the_interface": {"Mo-Ti": {"shortest_A": 2.55, "within_3.77_A": {"pairs_per_nm2": 26.8, "mean_A": 3.3}}, "Si-Ti": {"shortest_A": 2.43, "within_3.25_A": {"pairs_per_nm2": 24.0, "mean_A": 2.73}}}, "work_of_separation_J_m2": 3.98, "work_of_parting_one_layer_within_the_wire_J_m2": 3.75, "found_by": "learned potentials' searches over translations and the number of the wire's formula units, with the lowest forms relaxed in r²SCAN. The orientation and termination were chosen, and the interface was kept sharp."}, "in_the_perfect_crystal": [{"form": "interstitial", "r²SCAN": {"nearest_site_of_the_clean_cell_A": 0.96, "guest_to_neighbours_A": {"Si": [1.57], "Mo": [1.97]}, "guest_Voronoi_volume_A3": 10.6, "largest_move_of_the_host_A": 0.62, "guest_Bader_charge_e": -0.98, "guest_Hirshfeld_moment_muB": 0.0}, "PBEsol": {"guest_Hirshfeld_moment_muB": 0.0}, "RPBE": {"guest_Hirshfeld_moment_muB": 0.0}}, {"form": "interstitial", "r²SCAN": {"nearest_site_of_the_clean_cell_A": 1.03, "guest_to_neighbours_A": {"Si": [1.68], "Mo": [2.13, 2.13]}, "guest_Voronoi_volume_A3": 10.2, "largest_move_of_the_host_A": 0.65, "guest_Bader_charge_e": -0.97, "guest_Hirshfeld_moment_muB": 0.0, "above_the_lowest_eV": 0.08}}], "at_the_interface": [{"form": "interstitial, 1.4 Å from the plane, towards the Ti", "such_places_per_nm2": 2.82, "r²SCAN": {"nearest_site_of_the_clean_cell_A": 1.58, "guest_to_neighbours_A": {"Ti": [1.99, 2.0, 2.0, 2.04]}, "guest_Voronoi_volume_A3": 12.0, "largest_move_of_the_host_A": 0.46, "guest_Hirshfeld_moment_muB": 0.0, "segregation_energy_eV": -5.85}, "PBEsol": {"guest_Hirshfeld_moment_muB": 0.0}, "RPBE": {"guest_Hirshfeld_moment_muB": 0.0}}, {"form": "interstitial, 1.4 Å from the plane, towards the Ti", "such_places_per_nm2": 1.41, "r²SCAN": {"nearest_site_of_the_clean_cell_A": 1.61, "guest_to_neighbours_A": {"Ti": [1.99, 1.99, 2.0, 2.01]}, "guest_Voronoi_volume_A3": 11.9, "largest_move_of_the_host_A": 0.41, "guest_Hirshfeld_moment_muB": 0.0, "segregation_energy_eV": -5.7}}, {"form": "interstitial, 1.4 Å from the plane, towards the Ti", "such_places_per_nm2": 1.41, "r²SCAN": {"nearest_site_of_the_clean_cell_A": 1.68, "guest_to_neighbours_A": {"Ti": [1.99, 2.01, 2.01, 2.07]}, "guest_Voronoi_volume_A3": 12.1, "largest_move_of_the_host_A": 0.35, "guest_Hirshfeld_moment_muB": 0.0, "segregation_energy_eV": -5.68}}, {"form": "interstitial, 1.4 Å from the plane, towards the Ti", "such_places_per_nm2": 2.82, "r²SCAN": {"nearest_site_of_the_clean_cell_A": 1.68, "guest_to_neighbours_A": {"Ti": [1.99, 2.02, 2.03, 2.03]}, "guest_Voronoi_volume_A3": 12.0, "largest_move_of_the_host_A": 0.36, "guest_Hirshfeld_moment_muB": 0.0, "segregation_energy_eV": -5.66}}, {"form": "interstitial, 1.8 Å from the plane, towards the Ti", "such_places_per_nm2": 2.82, "r²SCAN": {"nearest_site_of_the_clean_cell_A": 1.71, "guest_to_neighbours_A": {"Ti": [1.94, 1.97, 1.99, 2.0]}, "guest_Voronoi_volume_A3": 11.8, "largest_move_of_the_host_A": 0.38, "guest_Hirshfeld_moment_muB": 0.01, "segregation_energy_eV": -5.42}}, {"form": "interstitial, 1.5 Å from the plane, towards the Ti", "such_places_per_nm2": 1.41, "r²SCAN": {"nearest_site_of_the_clean_cell_A": 1.69, "guest_to_neighbours_A": {"Ti": [1.95, 1.98, 1.98, 2.06]}, "guest_Voronoi_volume_A3": 11.7, "largest_move_of_the_host_A": 0.31, "guest_Hirshfeld_moment_muB": 0.0, "segregation_energy_eV": -5.39}}], "lowest_form": {"segregation_energy_eV": {"r²SCAN": -5.85, "PBEsol": -5.86, "RPBE": -5.48}, "agreement": "The methods agree on the sign. In r²SCAN, PBEsol and RPBE the interface binds the guest. They span 0.38 eV, or 6% of the largest."}, "cohesion": {"method": "The cell is parted between its two materials by 13 Å of vacuum, with a dipole correction, and relaxed. The change in the work of separation is the guest's energy on the faces less that in its lowest form at the interface (Rice and Wang's measure), so a positive one strengthens it and a negative one embrittles it. This is ideal brittle parting, with no plasticity, and it matters only as far as the guest gathers there. r²SCAN relaxed 5 of the potential's forms on the faces. The two materials stay joined at the cell's second interface.", "lab_check": "This sort missed its lab check, of the sign of a guest's effect on adhesion. With the guest in the lowest form that counted on either face, r²SCAN (in some cases r²SCAN+rVV10) had the right sign in 12 of 13 cases where it lowers a measured adhesion, and in 6 of 11 where it raises one (3 of 11 before we found values on oxides' faces unsound, and stopped counting them). With the guest kept on the wire's face those were 9 of 13 and 9 of 11. Most of the measurements are loose, and a bare face can be far more reactive than a real one.", "doubts": ["Some of these results are doubtful; see the notes after them."], "with_the_guest_on_the_face_of_the_wire": {"form": "added, 2.0 Å beyond the outermost plane of the face of MoSi2", "r²SCAN": {"guest_to_neighbours_A": {"Si": [1.66]}, "largest_move_of_the_host_A": 0.35, "guest_Bader_charge_e": -0.9, "guest_Hirshfeld_moment_muB": 0.0, "change_in_work_function_eV": 0.44, "segregation_energy_eV": -6.17}, "PBEsol": {"guest_Hirshfeld_moment_muB": 0.0}, "RPBE": {"guest_Hirshfeld_moment_muB": 0.0}, "change_in_work_of_separation_eV_per_guest": {"r²SCAN": -0.32, "PBEsol": -0.33, "RPBE": -0.76}, "at_this_coverage": {"r²SCAN": {"J_m2": -0.07, "percent_of_the_clean_work": -1.8}}, "agreement": "The methods agree on the sign. In r²SCAN, PBEsol and RPBE it lowers the work of this parting, which isn't the easiest. They span 0.44 eV, or 58% of the largest."}, "with_the_guest_on_the_face_of_the_other_material": {"form": "added, 1.2 Å beyond the outermost plane of the face of Ti", "r²SCAN": {"guest_to_neighbours_A": {"Ti": [2.08, 2.08, 2.1]}, "largest_move_of_the_host_A": 0.1, "guest_Hirshfeld_moment_muB": 0.05, "change_in_work_function_eV": -0.06, "segregation_energy_eV": -8.04}, "PBEsol": {"guest_Hirshfeld_moment_muB": 0.02}, "RPBE": {"guest_Hirshfeld_moment_muB": 0.04}, "change_in_work_of_separation_eV_per_guest": {"r²SCAN": -2.19, "PBEsol": -2.25, "RPBE": -2.4}, "at_this_coverage": {"r²SCAN": {"J_m2": -0.5, "percent_of_the_clean_work": -12.5}}, "agreement": "The methods agree on the sign. In r²SCAN, PBEsol and RPBE it lowers the work of separation of the interface. They span 0.21 eV, or 9% of the largest."}, "notes_on_the_results": {"doubts": ["In r²SCAN, PBEsol and RPBE, on the faces, the cell without the guest is magnetic, and the guest can change its moments.", "The clean MoSi2 parts more easily within itself, so this isn't where the joint would break, and its own atoms may also gain by staying on the other face."]}}, "structure": {"about": "The lowest form at the interface, relaxed in r²SCAN, in Å, from the guest outwards. The interface is normal to z.", "cell": [[9.035, 0.0, 0.0], [4.496, 7.837, 0.0], [-0.394, -0.228, 22.774]], "atoms": "F 0.00 0.00 0.00; Ti -1.58 1.18 -0.31; Ti 1.61 1.16 -0.26; Ti 0.21 -1.95 -0.41; Ti -0.03 0.13 2.04; Si 0.04 1.16 -2.61; Si 0.01 -1.41 -2.81; Ti -3.04 -1.58 -0.24; Mo -2.24 -0.17 -2.66; Mo 2.26 -0.16 -2.66; Ti -1.49 -2.49 2.00; Ti 3.13 -1.62 -0.19; Ti 1.58 -2.51 2.06; Ti -3.04 0.24 1.98; Ti 0.05 3.66 0.04; Ti 3.07 0.19 2.01; Ti -1.50 2.72 2.10; Ti 1.53 2.71 2.11; Si 2.33 2.38 -2.46; Si -2.31 2.40 -2.50; Si -2.16 -2.76 -2.45; Si 2.23 -2.73 -2.43; Mo 0.00 3.76 -2.52; Ti 0.07 -1.54 4.27; Ti 4.54 0.95 -0.44; Ti 2.90 3.66 -0.25; Ti -1.43 1.07 4.37; Ti 1.55 0.98 4.37; Si -1.12 0.48 -4.85; Si 1.17 -0.83 -4.89; Mo 1.14 1.79 -4.84; Si -4.52 -1.39 -2.43; Ti -2.99 -1.53 4.26; Mo -1.12 -2.15 -4.86; Si 4.51 1.13 -2.87; Ti -4.49 -2.42 2.09; Ti 3.06 -1.49 4.37; Ti 4.55 2.74 1.90; Ti -0.03 3.68 4.39; Si -1.11 3.11 -4.77; Si -3.37 -0.84 -4.82; Si 3.37 0.45 -4.90; Si 1.16 -3.45 -4.81; Mo -3.35 1.79 -4.88; Ti 4.48 1.07 4.30; Ti 3.08 3.62 4.25; Mo 4.52 3.74 -2.64; Ti 0.01 0.16 6.59; Si 3.40 3.09 -4.83; Si -3.37 -3.45 -4.75; Ti -1.48 -2.40 6.29; Ti 1.48 -2.39 6.59; Si 0.03 1.13 -7.09; Ti -3.00 0.16 6.53; Ti 6.22 3.63 -0.27; Si 0.00 -1.51 -7.12; Ti 1.57 2.86 6.58; Ti 3.03 0.21 6.76; Mo -2.24 -0.19 -7.11; Ti -1.51 2.81 6.75; Mo 2.27 -0.19 -7.11; Mo -5.63 -2.14 -4.81; Si -2.24 2.43 -7.10; Si 2.26 2.43 -7.10; Si -2.23 -2.80 -7.11; Si 2.30 -2.80 -7.08; Mo 0.01 3.73 -7.09; Ti 6.05 3.62 4.35; Ti -4.43 -2.38 6.58; Ti 4.48 2.84 6.53; Si 4.55 1.13 -7.11; Si -4.50 -1.51 -7.08; Si 0.83 -1.06 8.79; Si -1.53 0.26 8.76; Mo 0.75 1.51 8.96; Mo 4.53 3.73 -7.11; Mo -1.49 -2.41 8.85; Si -1.12 0.44 -9.37; Si 1.15 -0.85 -9.36; Si 0.81 -3.77 8.76; Mo 1.15 1.76 -9.35; Si -3.80 -1.04 8.76; Si 3.04 2.74 8.76; Mo -1.10 -2.16 -9.37; Si 3.04 0.22 9.19; Si -1.52 2.81 9.18; Si -1.09 3.08 -9.34; Si 3.39 0.45 -9.35; Si -3.35 -0.85 -9.37; Si 1.15 -3.46 -9.37; Mo -3.37 1.76 -9.34; Si -3.80 -3.75 8.78; Si 3.41 3.08 -9.38; Si -3.36 -3.46 -9.35; Mo 5.28 1.51 8.98; Mo -6.01 -2.42 8.96; Mo -5.62 -2.16 -9.35; Si -0.37 0.86 11.14; Si -0.38 -1.75 11.06; Mo 1.87 -0.45 11.19; Mo -2.62 -0.44 11.14; Si 1.88 2.18 11.14; Si 1.89 -3.05 11.14; Si -2.66 2.16 11.22; Mo -0.35 3.50 11.20; Si -2.61 -3.04 11.06; Si 4.18 0.89 11.22; Si -4.88 -1.75 11.14; Mo 4.14 3.48 11.14"}, "run_times": ["relaxations with the learned potential PET-MAD, which propose the guest's sites, 4 runs (81 to 108 atoms): 151 to 240 s each on 16 vCPUs (AMD EPYC).", "r²SCAN relaxation, 32 runs (81 to 109 atoms): 83 to 691 s each on 8 vCPUs (AMD EPYC, Intel Xeon).", "r²SCAN single point, with a search for lower electronic states, in the DFT code, 5 runs (81 to 82 atoms): 350 to 1,269 s each on 8 vCPUs (AMD EPYC, Intel Xeon).", "PBEsol stresses of the perfect crystal, for its lattice, in the DFT code (3 atoms): 20 s on 16 vCPUs (AMD EPYC).", "PBEsol single point, with a search for lower electronic states, in the DFT code, 6 runs (81 to 109 atoms): 134 to 930 s each on 8 vCPUs (AMD EPYC, Intel Xeon).", "RPBE stresses of the perfect crystal, for its lattice, in the DFT code (3 atoms): 19 s on 16 vCPUs (AMD EPYC).", "RPBE single point, with a search for lower electronic states, in the DFT code, 6 runs (81 to 109 atoms): 151 to 1,337 s each on 8 vCPUs (AMD EPYC, Intel Xeon).", "r²SCAN single point, with a search for lower electronic states, in the DFT code (108 atoms): 989 s on 16 vCPUs (Intel Xeon).", "r²SCAN single point, with a search for lower electronic states, in the DFT code, 12 runs (108 to 433 atoms): 42 to 121 s each on one H100.", "r²SCAN relaxation, 8 runs (108 to 433 atoms): 31 to 61 s each on one H100.", "r²SCAN single point, with a search for lower electronic states, in the DFT code, in which at least one calculation stopped for want of memory, 3 runs: 102 to 542 s each on 16 vCPUs (AMD EPYC, Intel Xeon).", "PBEsol single point, with a search for lower electronic states, in the DFT code, 6 runs (108 to 433 atoms): 28 to 73 s each on one H100.", "RPBE single point, with a search for lower electronic states, in the DFT code, 6 runs (108 to 433 atoms): 26 to 95 s each on one H100.", "rev-vdW-DF2 stresses of the perfect crystal, for its lattice, in the DFT code (3 atoms): 36 s on 16 vCPUs (Intel Xeon).", "rev-vdW-DF2 single point, with a search for lower electronic states, in the DFT code, 2 runs (81 to 82 atoms): 183 to 249 s each on 8 vCPUs (AMD EPYC, Intel Xeon).", "rev-vdW-DF2 single point, with a search for lower electronic states, in the DFT code, 2 runs (432 to 433 atoms): 29 to 45 s each on one H100."]}